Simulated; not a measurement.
{"formula": "Mg2IrPt", "space_group": "Fm-3m", "property": "optical response and colour of a metal", "method": {"name": "r²SCAN", "program": "dft", "known_error": "In our tests on 21 metals, its reflectance near 633 nm missed the measured one by 4 percentage points in the median, but by 19 to 28 in copper, TiN and AuAl₂, and in an earlier test by 38 in VN."}, "notes": ["The spectrum is that of independent particles, without local fields or spin–orbit coupling. The free electrons' damping isn't calculated, but taken as 0.1 eV. The transitions between bands are smeared by 0.1 eV, and their lifetimes, which would smooth peaks and dips, are left out.", "A reflectance is a flat surface's at normal incidence, and the colour is that of its mirror reflection in daylight. They and ε are means over polarisations. The film is free-standing and has that mean ε, and the sunlight is AM1.5G. The sphere is far smaller than the wavelength, and a value for a range is a mean over photon energy.", "The lowest plasmon is taken as the first energy at which ε₁ rises through zero with an ε₂ under 2, or under 5 if that zero is sharp. The strongest peak of energy loss can lie far higher. Over 8 eV ε₁ often grazes zero, so the plasmon can be many eV wide, and another zero could have counted. Its energy hasn't been tested against measurement."], "structure": {"cell": {"a": 6.207}, "sites": [["Mg", "8c", 0.25, 0.25, 0.25], ["Ir", "4a", 0, 0, 0], ["Pt", "4b", 0.5, 0.5, 0.5]], "relaxed_in": "r²SCAN", "starting_structure": "a calculated one from the Alexandria database"}, "values": {"unscreened_plasma_energy_of_free_electrons_eV": 7.08, "lowest_plasmon_eV": 16.22, "interband_onset_eV": null, "reflectance_percent": {"450 nm": 61, "550 nm": 68, "633 nm": 69, "650 nm": 70}, "permittivity_at_633_nm": {"ε1": -13, "ε2": 18}, "interband_ε2": {"0.5 eV": 26, "0.75 eV": 24, "1 eV": 22, "1.25 eV": 25, "1.5 eV": 24, "2 eV": 16, "3 eV": 7.6, "5 eV": 5.6}, "plasmonic_quality_−ε1/ε2_at_633_nm": 0.76, "colour_CIELAB": {"L*": 86, "a*": -1, "b*": 7, "C*": 7}, "sunlight_absorbed_by_an_opaque_piece_percent": 29, "daylight_through_a_10_nm_film_percent": 27, "absorption_of_a_small_sphere_in_water_um2_per_um3": {"400 to 700 nm": 21, "700 to 1350 nm": 4.2}, "mean_interband_ε2_from_800_to_2500_nm": 24}, "ground_state": {"method": "r²SCAN", "program": "dft", "energy_above_hull_meV_per_atom": 33, "magnetic_order": "none"}, "notes_on_the_results": {"notes": ["The mean ε₁ first rises through zero at 7.02 eV, but with an ε₂ of 3.0 that is too damped to count as a plasmon. With such a loss a zero counts only if its width is under a fifth of its energy, and this one's width is 4.95 eV. The lowest zero that is sharp, or has little loss, is the plasmon at 16.22 eV.", "Up to 8 eV, the mean ε₂ of the transitions between bands has a local peak of 26 at 1.3 eV. It is already over 1 at 0.3 eV, the lowest energy that is looked at, so no onset is given. A clear window, in which it stays under 1 just above the plasmon, is looked for only where the plasmon lies under 5 eV.", "The absorption of a small sphere of it in water has no strong, clear peak between 0.5 and 5 eV, but rises to 74 μm² per μm³ by 5 eV. The sphere's plasmon needs ε₁ near −3.5 and a small ε₂."]}, "run_times": {"this_property": ["r²SCAN single point with independent-particle optics (4 atoms, 1,024 k-points, 57 bands, k·p interpolation between the k-points): 17 s on 4 vCPUs (AMD EPYC)."]}}